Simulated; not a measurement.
{"formula": "GaAs", "space_group": "F-43m", "property": "point defect", "of": {"defect": "interstitial Pt"}, "method": {"name": "HSE06 supercell at one k-point, with the atoms relaxed from where r²SCAN left them after a search in PBEsol, and corrected for its size, with r²SCAN's changes of energy in a larger supercell of 128 atoms", "program": "VASP 6.6.1, with our DFT code for the band gap and the permittivities, our DFT code for the step to the valence-band top, and pydefect 0.10.1 for the correction", "known_error": "Twelve levels of V to Ni in five semiconductors, none an oxide or halide, lay 0.2 eV too near the valence band on average and up to 0.75; those tests had no larger supercell, no relaxation in the hybrid and no 4d or 5d guest. This method failed a later check on impurities of many sorts, though it would have passed without the cases in Ge. It missed 11 of 52 measured levels, and we allowed at most a fifth. With each missed one put at a band edge, it was off by 17% of the gap on average, and a guess of mid-gap by 24%. That leaves out 54 more, which it hadn't settled or hadn't been run for. Of the 33 in hosts other than Ge it missed 2, and was off by 9%, against that guess's 24%. Any check of this hybrid's levels against measurement, here or in the notes, used r²SCAN's step from the supercell's highest filled level to the valence-band top. None was repeated with the hybrid's own step, which is used here. That step is calculated in our DFT code, and is taken to be the same in VASP."}, "notes": ["Each charge's spin was chosen at a k-point that splits degenerate levels, and in PBEsol unless another came close there, so a higher one may be the true one. Only its likeliest places were calculated, so a lower one may have been missed. Only the nearest neighbours are listed, so longer bonds may be left out.", "Spin–orbit coupling is left out, though it is strong in the 5d shell of Pt, so any level or spin that involves that shell is less sure."], "caution": "Some of these results are doubtful; see the notes after them.", "values": {"host_band_gap_eV": 1.35, "stable_charges": [1, 0], "further_charges_may_be_stable": true, "transition_levels": [{"charges": "+1/0", "above_valence_band_eV": 0.22, "below_conduction_band_eV": 1.13}], "capture_of_a_carrier": {"charge_before": 1, "captures": "electron", "zero_phonon_line_eV": 1.13, "relaxation_energy_eV": 0.19, "mean_phonon_energy_meV": 21, "huang_rhys_factor": null, "classical_barrier_to_nonradiative_capture_eV": null, "emission_peak_if_radiative_eV": 0.93, "emission_width_at_300_K_eV": 0.24}}, "structure": {"cell": {"a": 5.666}, "sites": [["Ga", "4a", 0, 0, 0], ["As", "4c", 0.25, 0.25, 0.25]], "relaxed_in": "r²SCAN", "starting_structure": "a measured one from the Crystallography Open Database"}, "ground_state": {"method": "r²SCAN", "program": "our DFT code", "energy_above_hull_meV_per_atom": 0, "magnetic_order": "none"}, "notes_on_the_results": {"notes": ["Charges from +4 to 0 were calculated, in a supercell of 54 atoms whose images lie 12.0 Å apart. There, at one mean-value k-point, away from Γ, VASP relaxed 16 defect structures with PBEsol, and then, with r²SCAN, the best at each charge that the defect held. A relaxation stops, often at its first step in the second functional, once it is predicted to gain under 4 meV more in the first or 8 meV in the second, and that gain is counted. One that runs out of steps may have up to 50 meV left. The size correction (after Kumagai and Oba) uses a static permittivity of 13.6.", "VASP then relaxed the perfect cell and five of the defect's structures in HSE06, on the same lattice. The perfect cell's atoms hardly moved. The valence-band top is the perfect cell's highest level, moved by HSE06's own step from its k-point to the true top, and the gap of 1.4 eV is HSE06's by our DFT code. The step from the perfect cell's highest filled level to the valence-band top is 0.21 eV, by two HSE06 runs in our DFT code on r²SCAN's structures: the perfect supercell at its one k-point, and the crystal's own cell on a k-mesh. Having only one k-point shifts that level, usually downwards through the exact exchange, and counting the step from it cancels that error.", "With r²SCAN, VASP also relaxed the states that are stable or nearly so in a larger supercell, of 128 atoms whose images lie 16.0 Å apart, and corrected them likewise. That changed their energies by +0.14 eV at +2, +0.03 eV at +1 and +0.04 eV at 0. HSE06 wasn't run in that cell, and its energies at those charges are given the same changes.", "As the Fermi level rises through the gap, the defect's charge goes from +1 to 0. (+1/0) lies 0.22 eV above the valence-band top and 1.13 eV below the conduction-band bottom. No negative state was found to be stable in the gap.", "Counting from the valence-band top, the study from r²SCAN's energies, in the same gap, has (+1/0) at 0.25 eV.", "At a charge of +1, with one unpaired electron and 50% of the atoms' spin on one Pt and one As, it has 3 As at 2.44 to 2.52 Å and 3 Ga at 2.49 to 2.56 Å. At a charge of 0, it has 3 Ga at 2.40 to 2.60 Å and 3 As at 2.44 to 2.58 Å.", "At a charge of +2 it can rearrange, but the best such structure that was found misses being stable by 0.06 eV where it comes nearest: it has 3 As at 2.43 to 2.49 Å and 3 Ga at 2.51 to 2.58 Å.", "The defect's own relaxation in HSE06 gained 0.03 eV at +4, 0.02 eV at +3, 0.02 eV at +2, 0.02 eV at +1 and 0.01 eV at 0.", "At a charge of +1 the defect can capture an electron from the conduction-band bottom, which frees 1.13 eV. The atoms then move, by 3.7 amu^½ Å in mass-weighted distance, and give 0.19 eV to phonons, so the emission peaks at 0.93 eV. Of that relaxation, 0.02 eV is the correction for the cell's size, mostly for the ions' polarisation beyond it. The motion and its forces are only those within the cell. By the forces that set off that motion, the phonons' mean energy is 21 meV. That makes the band 0.15 eV wide at half its height in the cold, and 0.24 eV at 300 K. The classical barrier to capture and the Huang–Rhys factor are too sensitive to the small forces that were left on the initial structure to be given. Any error in HSE06's gap passes into these energies. Stiff modes rule the phonons' mean energy, so a Huang–Rhys factor made from it would be a lower bound. This isn't the light of a transition within Pt's own d or f shells, which wasn't calculated. In our one test, HSE06 put the emission of C in GaN 0.6 eV too low.", "Where Pt has a partly filled d or f shell, its levels are less sure, since its starting structures and spins come from semilocal functionals, and a hybrid too can misplace such a shell. No run was made at a negative charge, since the search stops where PBEsol shows no level of the defect's own for more electrons, so such a state isn't ruled out.", "The functionals r²SCAN and HSE06 agree that this defect can turn positive (a donor level), and that it is stable at a charge of +1 and 0. A level counts here however deep it is, and needn't dope the crystal. Further charges may be stable in each. The one level that can be compared is (+1/0): r²SCAN and HSE06 put it 19% and 16% of the way up their gaps, and differ by 3% of the gap. These results aren't independent: the hybrid starts from r²SCAN's structures and spins and tries no other charge, and r²SCAN takes HSE06's band edges. The defect wasn't calculated in DD-RSH-CAM.", "The remaining notes are on the crystal's structure and ground state.", "At its size, the gap in r²SCAN is typically 20 to 40% too narrow, by our tests, and can be under half the real one."]}, "run_times": {"this_property": ["Our DFT code, r²SCAN single point (2 atoms, 6×6×6 k-mesh): 3 s on 4 vCPUs (AMD EPYC).", "Our DFT code, HSE06 single point with band energies (2 atoms, 7×7×7 k-mesh, bands at 1 k-point): 8 s on 16 vCPUs (AMD EPYC).", "Our DFT code, r²SCAN single point with band energies (2 atoms, 7×7×7 k-mesh, bands at 4 k-points): 4 s on 4 vCPUs (AMD EPYC).", "Our DFT code, r²SCAN DFPT Γ-point phonons, permittivity and Born charges with their ground state (2 atoms, 8×8×8 k-mesh, further k-points of its own for the field's response): 16 s on 4 vCPUs (Intel Xeon).", "pydefect, finite-size charge corrections, 25 runs: 1 to 3 s each on 4 vCPUs (AMD EPYC), summing to 63 s.", "Our DFT code, HSE06 single point of the perfect supercell for the step to the valence-band top (54 atoms, 1 k-point): 38 s on 16 vCPUs (Intel Xeon).", "Our DFT code, HSE06 single point with band edges for the step to the valence-band top (2 atoms, 576 k-points): 17 s on 16 vCPUs (Intel Xeon).", "Its runs, timed or not, include those on the perfect crystal, and the semilocal search for the defect's structures."]}}